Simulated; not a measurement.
{"formula": "La2Zn3Ga4Sn", "space_group": "P-4m2", "property": "orbital make-up of the electronic states", "method": {"name": "r²SCAN, with Löwdin's projections of the states", "program": "our DFT code", "known_error": "In our tests on 61 crystals, our DFT code and VASP agreed within 0.05 eV on a centre and 1 point on a share nine times in ten, but another choice of orbitals often changes a share by 10 to 60% of itself, and typically moves a centre by 0.1 eV, or by 0.3 for an early metal's d and 0.7 for a metal's p."}, "notes": ["Our DFT code projects the states on free atoms' orbitals, made orthogonal by Löwdin's method, and our own script averages over energy, so counts and shares are approximate.", "A shell's centre is the mean energy of the middle 80% of its filled states, over all its element's atoms, and its marks are the means around their 10% and 90% points. Its count includes its share of the bonds, so a formally empty shell has one too.", "In our tests against measurement (in arXiv:1505.05245 and arXiv:2007.11150), r²SCAN put the d states of Zn and Cd 1.6 to 3.2 eV too high.", "Energies are from the Fermi level, and states are counted down to −12 eV, or −17 for La 5d, Zn 3d, Ga 4s, Ga 4p, Sn 5s and Sn 5p. A shell may have gaps between its marks, so its centre is a mean and needn't be a level. Weight in a distant band can pull a mark far out, and the centre too.", "Densities of states are of both spins, and are converged to about 5%, except beside narrow peaks and in dips. Those at the Fermi level are averaged over about 0.1 eV, so beside a steep edge they take in its tail.", "The rest of the states lies in shells that aren't named, such as most elements' outer s, or in no orbital, as between the atoms. Most metals' empty p shells aren't projected on, so their neighbours' counts and shares take in part of that weight.", "The d shell of La is wide enough to take in part of the neighbours' states, so its weight in the filled states and at the Fermi level can be too high.", "The f shell of La is empty in the free atom, so its count is mixed in from other states, and its weight in the filled states and at the Fermi level depends much on the projection.", "These states are calculated without spin–orbit coupling, which would split Sn 5p.", "The remaining notes are on the crystal's structure and ground state.", "r²SCAN puts grey tin, the reference for Sn, about 0.1 eV per atom too far below white tin, the metal (against the real difference in Mehl et al., arXiv:2010.07168). So a metal's formation energy can be about 0.1 eV too high for each Sn atom, as our fit to measured intermetallics also finds, with a wide scatter. That changes its energy above the hull only where elemental Sn is a competing phase."], "structure": {"cell": {"a": 4.396, "c": 10.67}, "sites": [["La", "2g", 0, 0.5, 0.2611], ["Zn", "1a", 0, 0, 0], ["Zn", "2g", 0, 0.5, 0.6235], ["Ga", "1c", 0.5, 0.5, 0.5], ["Ga", "1d", 0, 0, 0.5], ["Ga", "2g", 0, 0.5, 0.8515], ["Sn", "1b", 0.5, 0.5, 0]], "relaxed_in": "r²SCAN", "starting_structure": "a calculated one from the Alexandria database"}, "values": {"filled_shells": {"La 5d": {"electrons_per_atom": 2.3, "centre_eV": -2.65, "lower_mark_eV": -7.3, "upper_mark_eV": -0.6}, "La 4f": {"electrons_per_atom": 0.2, "centre_eV": -1.57, "lower_mark_eV": -5.0, "upper_mark_eV": -0.2}, "Zn 3d": {"electrons_per_atom": 9.9, "centre_eV": -7.87, "lower_mark_eV": -8.2, "upper_mark_eV": -7.5}, "Ga 4s": {"electrons_per_atom": 1.3, "centre_eV": -6.72, "lower_mark_eV": -9.7, "upper_mark_eV": -2.6}, "Ga 4p": {"electrons_per_atom": 2.5, "centre_eV": -3.16, "lower_mark_eV": -7.7, "upper_mark_eV": -0.9}, "Sn 5s": {"electrons_per_atom": 1.2, "centre_eV": -8.35, "lower_mark_eV": -10.7, "upper_mark_eV": -3.5}, "Sn 5p": {"electrons_per_atom": 2.7, "centre_eV": -4.14, "lower_mark_eV": -8.2, "upper_mark_eV": -1.4}}, "states_at_the_fermi_level_per_eV_per_atom": 0.22, "mean_states_per_eV_per_atom_in_ranges_from_the_fermi_level": {"−1.5 to 0 eV": 0.33, "−0.3 to 0 eV": 0.23, "0 to 0.3 eV": 0.26, "0 to 1.5 eV": 0.59}, "shares_at_the_fermi_level_percent": {"Ga 4p": 40, "La 5d": 27, "La 4f": 9, "Ga 4s": 5, "Sn 5p": 4, "Sn 5s": 3, "Zn 3d": 1, "the rest": 11}, "states_at_the_fermi_level_per_eV_per_atom_of_its_element": {"La 5d": 0.3, "La 4f": 0.1, "Zn 3d": 0.01, "Ga 4s": 0.026, "Ga 4p": 0.23, "Sn 5s": 0.06, "Sn 5p": 0.091}}, "ground_state": {"method": "r²SCAN", "program": "our DFT code", "energy_above_hull_meV_per_atom": 51, "magnetic_order": "none"}, "notes_on_the_results": {"notes": ["Within 1.5 eV of the Fermi level the density of states, per eV and atom and averaged over about 0.1 eV, is highest (1.21) at the upper end of that range. Within 1.5 eV of the Fermi level it is lowest (0.19) at −0.05 eV."]}, "run_times": {"this_property": ["Our DFT code, r²SCAN single point with density of states (10 atoms, 256 k-points, 1,350-point k-mesh for the density of states): 20 s on 16 vCPUs (AMD EPYC)."]}}